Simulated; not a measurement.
{"formula": "Ba4U3O10", "space_group": "C2", "property": "magnetic ground state among collinear orders", "method": {"name": "r²SCAN+U (U = 1 eV on uranium)", "program": "dft", "known_error": "On oxides and halides of Ce and uranium we have tested it on only two measured magnets, which are too few to give its error."}, "notes": ["The moments are spins alone, and a site's is that within a sphere whose radius is about 0.4 of its atom's shortest bond.", "A label such as U1 counts that element's sites, in the structure's order.", "The values with spin–orbit coupling rest on a further run, with no atom moved and the spins started along c. All the others leave it out. A small change in an actinide's spin doesn't show that the coupling matters little.", "The moments on uranium are the spins alone, without the orbital moment, which opposes the spin and is usually as large or larger. The real moments on uranium, and their order, may be quite different, or they may vanish.", "In our tests on UO₂, CeO₂ and CeF₃, the gap in r²SCAN+U was about 1 to 3 eV too narrow (against the measured gaps in Chen and Kaltsoyannis, J. Phys. Chem. C 126, 11426, 2022; Lukens et al., Chemical Science, 2023; and Itoh et al., Journal of Luminescence, 2009).", "With spin–orbit coupling a gap in r²SCAN+U is usually too narrow, so it needn't be nearer the real one than the gap without."], "caution": "Some of these results are doubtful; see the notes after them.", "values": {"magnetic_order": "ferromagnetic", "kind_of_order_is_decided_in_this_method": false, "net_moment_μB_per_formula_unit": 6.0, "magnetisation_T": 0.22, "site_moments_μB": {"U1": 1.64, "U2": 1.64, "O5": -0.03, "O1": -0.03}, "with_spin_orbit": {"sizes_of_spin_moments_μB": {"U": 1.54}, "net_spin_moment_μB_per_formula_unit": 5.7}, "without_it_on_the_same_k_points": {"sizes_of_spin_moments_μB": {"U": 1.64}, "net_spin_moment_μB_per_formula_unit": 6.0}, "list_of_orders": [{"order": "spins opposed in none of the U1–U2 pairs at 4.47 Å, none of the U1–U1 pairs at 4.48 Å, none of the U2–U2 pairs at 4.48 Å and all at 7.35 Å", "energy_meV_per_magnetic_atom": -0.1}, {"order": "parallel spins", "energy_meV_per_magnetic_atom": 0}, {"order": "spins opposed in all of the U1–U2 pairs at 4.47 Å, none of the U1–U1 pairs at 4.48 Å, none of the U2–U2 pairs at 4.48 Å and all at 7.35 Å", "energy_meV_per_magnetic_atom": 0.2}, {"order": "spins opposed in all of the U1–U2 pairs at 4.47 Å, all of the U1–U1 pairs at 4.48 Å, all of the U2–U2 pairs at 4.48 Å and none at 7.35 Å", "energy_meV_per_magnetic_atom": 4.2}]}, "structure": {"cell": {"a": 6.324, "b": 6.36, "c": 15.895, "beta": 101.17}, "sites": [["Ba", "4c", 0.0496, 0, 0.1413], ["Ba", "4c", 0.1986, 0.9544, 0.4101], ["U", "2a", 0, 0.4719, 0], ["U", "4c", 0.1438, 0.4682, 0.2867], ["O", "4c", 0.0966, 0.4419, 0.1428], ["O", "4c", 0.0992, 0.2101, 0.7192], ["O", "4c", 0.1067, 0.7165, 0.7131], ["O", "4c", 0.2285, 0.4987, 0.429], ["O", "4c", 0.2383, 0.2093, 0.9951]], "relaxed_in": "r²SCAN+U (U = 1 eV on uranium)", "starting_structure": "a calculated one from the Alexandria database"}, "ground_state": {"method": "r²SCAN+U", "program": "dft", "energy_above_hull_meV_per_atom": 42}, "notes_on_the_results": {"notes": ["By their coarse meshes of k-points, the list's energies can be several meV off.", "The crystal's relaxation began in space group I4/mmm with 17 atoms in the primitive cell, and didn't keep that symmetry.", "The magnetic order is undecided, since the lowest states are too close to rank with confidence. One of them has opposed spins and no net moment, and the values are for another. The pairs that O bridges at over 140° are U–O–U at 4.48 Å (168 to 179°).", "This is the lowest state found from 14 collinear starts. The list's distances and energies, per U, are from rougher runs with fewer k-points, on the structure relaxed from parallel spins. With the full k-points, and relaxed only where that promised a gain, the best other state lies 0.1 meV per U higher. In the rougher runs, an opposed order at +2.3 meV per U has a gap in r²SCAN+U that is 0.35 eV wider than parallel spins'. The list leaves out further states, from +0.2 up.", "The electrons with a U may settle in several states, and this is the lowest that a search found in this cell. The orbitals with a U have less symmetry than the starting structure, and the atoms were free to follow. An order of f orbitals can distort a crystal far more here than it really does."]}}